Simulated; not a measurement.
{"formula": "Rb6AgF8", "space_group": "P-1", "property": "band gap", "method": {"name": "HSE06, without phonons or spin–orbit coupling", "program": "dft", "known_error": "We have no test on such magnets, and in our tests on 44 magnetic insulators of 3d metals HSE06 missed the measured gap by 0.7 eV on average."}, "notes": ["HSE06's band edges were sought on its k-mesh, at points where the ground state's bands lie at or near their edges, and where its own levels pointed to a narrower gap. So a place that symmetry doesn't fix is usually taken from those bands, and is only rough.", "Coordinates of k are in the reciprocal axes of the conventional cell.", "The remaining notes are on the crystal's structure and ground state.", "r²SCAN can choose the wrong magnetic order, or give one to a crystal that really has none."], "caution": "The crystal's structure or ground state is in some doubt; see the notes after the results.", "values": {"band_gap_eV": 2.91, "gap_type": "direct", "valence_top_at": "near k = (0.33, −0.2, 0.15)", "conduction_bottom_at": "near k = (0.33, −0.2, 0.15)", "least_direct_gap_eV": 2.91, "sizes_of_the_largest_moments_within_atomic_spheres_μB": {"Ag": 0.61}}, "structure": {"cell": {"a": 7.052, "b": 7.129, "c": 7.328, "alpha": 69.04, "beta": 67.42, "gamma": 69.29}, "sites": [["Rb", "2i", 0.067, 0.4881, 0.6926], ["Rb", "2i", 0.291, 0.9423, 0.5153], ["Rb", "2i", 0.4864, 0.7007, 0.0686], ["Ag", "1a", 0, 0, 0], ["F", "2i", 0.0989, 0.8178, 0.3348], ["F", "2i", 0.1418, 0.7112, 0.9186], ["F", "2i", 0.2958, 0.0847, 0.8483], ["F", "2i", 0.3514, 0.3395, 0.3342]], "relaxed_in": "r²SCAN", "starting_structure": "a calculated one from the Alexandria database"}, "ground_state": {"method": "r²SCAN", "program": "dft", "energy_above_hull_meV_per_atom": 47, "band_gap_eV": 1.2, "magnetic_order": "ferromagnetic", "kind_of_order_is_decided_in_this_method": false}, "notes_on_the_results": {"notes": ["Both edges belong to the minority spin.", "The valence bands are as high at the zone-boundary point k = (0.5, 0.5, 0), to within 0.01 eV.", "The conduction bands are as low at the zone-boundary point k = (0.5, 0, 0), to within 0.01 eV.", "The remaining notes are on the crystal's structure and ground state.", "The crystal's relaxation began in space group R-3 with 15 atoms in the primitive cell, and didn't keep that symmetry.", "The magnetic order is undecided, since the lowest states are too close to rank with confidence. The spins lie 7.1 Å or more apart and hardly couple, so they would be paramagnetic at all but the lowest temperatures."]}, "run_times": {"this_property": ["HSE06 single point with band energies (15 atoms, 3×3×3 k-mesh, bands at 8 k-points, spin-polarised): 1.9 min on 16 vCPUs (Intel Xeon)."]}}